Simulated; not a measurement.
{"formula": "EuMoO4Cl", "space_group": "P-1", "property": "relaxed structure and formation energy", "method": {"name": "r²SCAN", "program": "dft", "known_error": "On oxides and halides in our tests, it missed measured formation enthalpies by 0.07 eV per atom and volumes by 1% on average. Its competing phases and elements may have used any of our builds. Put on one zero, their energies agreed within 0.13 meV per atom in nine of ten, but about one magnetic run in fifty ended in another state."}, "notes": ["A learned potential took the relaxation's first steps, and DFT finished it. No distortion of lower symmetry was looked for, except any that an order of spins or orbitals brings, so the crystal may be unstable against one.", "The hull is built from a list of measured and predicted phases of these elements, in the same method. Most of those were relaxed by a learned potential and then loosely by DFT, which in a few left the potential's cell as it was.", "In our tests the cohesive energies of 22 transition metals missed by 0.4 eV per atom on average, and a compound carries its elements' errors in proportion.", "A label such as O1 counts that element's sites, in the structure's order.", "r²SCAN puts Eu's filled 4f levels too high, which narrows the gap of a compound of divalent Eu or closes it, and its volume can be 5% too small. It also binds trivalent Eu too weakly, by about 0.6 eV for each Eu atom beyond its usual error, in our test against measurement.", "Beside the open 4f shell of trivalent Ce, Eu or Yb, the gap in r²SCAN usually opens at the 4f levels, and was 4 to 8 times too narrow in our tests on five oxides.", "r²SCAN can choose the wrong magnetic order, or give one to a crystal that really has none."], "caution": "Some of these results are doubtful; see the notes after them.", "structure": {"cell": {"a": 6.309, "b": 6.467, "c": 6.926, "alpha": 75.81, "beta": 76.96, "gamma": 70.75}, "sites": [["Eu", "2i", 0.2285, 0.2211, 0.3782], ["Mo", "2i", 0.3692, 0.3586, 0.7641], ["O", "2i", 0.1134, 0.4937, 0.662], ["O", "2i", 0.3137, 0.2834, 0.0263], ["O", "2i", 0.4516, 0.4695, 0.3013], ["O", "2i", 0.4856, 0.1186, 0.6466], ["Cl", "2i", 0.0004, 0.9763, 0.2673]], "relaxed_in": "r²SCAN", "before_relaxation": {"source": "a calculated one from the Materials Project", "space_group": "C2/m", "cell": {"a": 10.615, "b": 7.509, "c": 6.982, "beta": 106.71}, "sites": [["Eu", "4i", 0.2255, 0, 0.1162], ["Mo", "4i", 0.3637, 0, 0.7331], ["O", "4i", 0.2941, 0, 0.4698], ["O", "4i", 0.4614, 0, 0.2061], ["O", "8j", 0.196, 0.3129, 0.1534], ["Cl", "4i", 0.0107, 0, 0.7617]]}}, "values": {"formation_energy_eV_per_atom": -2.491, "energy_above_hull_meV_per_atom": 0, "cohesive_energy_eV_per_atom": 5.42, "band_gap_eV": 0.34, "gap_is_direct": false, "least_direct_gap_eV": 0.38, "density_g_per_cm3": 4.52, "volume_Å3_per_atom": 18.24, "magnetic_order": "ferromagnetic", "kind_of_order_is_decided_in_this_method": false, "net_moment_μB_per_formula_unit": 6.0, "dimensions_of_bonding": 3, "is_polar": false, "nearest_neighbours_Å": {"Mo–O": 1.75, "Eu–O": 2.34, "Eu–Cl": 2.79}, "neighbours": {"Eu": "6 O at 2.34 to 2.78 Å and 2 Cl at 2.79 and 2.80 Å [EuO₆Cl₂ triangular dodecahedron]", "Mo": "4 O (2 at 1.75, 1 at 1.78 and 1 at 1.79 Å) [MoO₄ tetrahedron, angles 102 to 112°]", "O1": "1 Mo at 1.78 Å and 2 Eu at 2.35 and 2.78 Å", "O2 and O3": "1 Mo at 1.75 Å and 1 Eu at 2.34 to 2.36 Å", "O4": "1 Mo at 1.79 Å and 2 Eu at 2.35 and 2.56 Å", "Cl": "2 Eu at 2.79 and 2.80 Å (107° apart)"}, "shortest_distances_of_other_pairs_Å": {"Eu–Mo": 3.39, "Mo–Mo": 3.93}, "lowest_mixture_of_other_formulas": [{"formula": "Eu2Mo3O12", "space_group": "C2/c", "share_of_atoms": 0.809, "formation_energy_eV_per_atom": -2.518, "structure_is_from": "the Materials Project"}, {"formula": "Eu2Cl5", "space_group": "C2/c", "share_of_atoms": 0.167, "formation_energy_eV_per_atom": -2.617, "structure_is_by_analogy": true}, {"formula": "Cl2", "space_group": "Cmce", "share_of_atoms": 0.024, "formation_energy_eV_per_atom": -0.108, "structure_is_from": "the Materials Project"}], "energy_above_that_mixture_meV_per_atom": -14}, "notes_on_the_results": {"notes": ["The crystal's relaxation began in space group C2/m with 14 atoms in the primitive cell, and didn't keep that symmetry.", "Through its 6 O and 2 Cl, Eu shares edges with 3 Eu and 1 Mo, and corners with 4 Mo. Through its 4 O, Mo shares an edge with 1 Eu, and corners with 4 Eu.", "The formation energy is relative to distorted bcc Eu (antiferromagnetic in r²SCAN), bcc Mo, O₂ molecules and Cl₂ molecules.", "Another structure of this formula, one from the Materials Project in space group C2/m, lies 1 meV per atom above the crystal, which counts as a tie, and has nearly the same volume.", "Its Eu has a moment of about 6 μB, which marks it as trivalent, or nearly so. The real trivalent ion has no moment in its ground state, since its orbital moment, which is left out here, cancels its spin. r²SCAN also puts its one empty majority-spin 4f level at or just above the Fermi level, which closes any real gap or makes it far too narrow.", "The magnetic order is undecided, since the lowest states are too close to rank with confidence.", "The gap depends on the order: in r²SCAN and on the same k-points, another state, with opposed spins and no net moment, has a gap that is 0.07 eV wider.", "The band gap is indirect, from the zone-boundary point k = (0.5, 0, 0) to Γ. Both edges of the gap belong to the majority spin. The least direct gap within one spin lies at Γ. Here k is in the reciprocal axes of the conventional cell."]}, "run_times": {"relaxation_and_ground_state": ["r²SCAN single point, 3 runs (14 atoms, spin-polarised): from 31 s (45 k-points) to 58 s (72 k-points, light settings) on 4 vCPUs (Intel Xeon), summing to 2.1 min.", "r²SCAN single point, 24 runs (spin-polarised): from 6 s (14 atoms, 96 k-points, light settings) to 52 s (56 atoms, 24 k-points, light settings) on 16 vCPUs, summing to 8.5 min.", "r²SCAN relaxation, 2 runs (spin-polarised): 28 s (14 atoms, 72 k-points, 6 steps) and 40 s (28 atoms, 40 k-points, 8 steps) on 16 vCPUs.", "r²SCAN single point with band energies, 2 runs (14 atoms, 168 k-points, spin-polarised): 31 s (bands at 51 k-points) and 33 s (bands at 303 k-points) on 16 vCPUs (AMD EPYC).", "Together these used 3.0 vCPU-hours."]}}